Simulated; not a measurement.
{"formula": "C12H8Cl2CoN4", "space_group": "Fdd2", "property": "refractive index and optical absorption", "method": {"name": "r²SCAN+rVV10 by independent particles, moved to HSE06's gap, without excitons, local fields, phonons or spin–orbit coupling", "program": "dft", "known_error": "We have no test on magnets, and in our tests on 54 other crystals with direct gaps over 1.2 eV, it missed the refractive index measured below the gap by 3% on average."}, "notes": ["The onsets share the error of HSE06's gap. In our tests on 44 magnetic insulators of 3d metals, HSE06 missed the measured gap, mostly an edge of absorption, by 0.7 eV on average, and was usually too wide.", "Coordinates of k are in the reciprocal axes of the conventional cell.", "The remaining notes are on the crystal's structure and ground state.", "Without a U, the gap in r²SCAN+rVV10 of a compound with moments on an open d shell can be several times too narrow.", "r²SCAN+rVV10 can choose the wrong magnetic order, or give one to a crystal that really has none."], "caution": "Some of these results are doubtful; see the notes after them.", "structure": {"cell": {"a": 25.915, "b": 26.931, "c": 3.555}, "sites": [["Co", "8a", 0, 0, 0], ["C", "16b", 0.0022, 0.1111, 0.0371], ["C", "16b", 0.0149, 0.3409, 0.6165], ["C", "16b", 0.0226, 0.1974, 0.1484], ["C", "16b", 0.0676, 0.3323, 0.6734], ["C", "16b", 0.0806, 0.4194, 0.5667], ["C", "16b", 0.1004, 0.3727, 0.6439], ["N", "16b", 0.0299, 0.4274, 0.518], ["N", "16b", 0.0545, 0.2272, 0.1787], ["H", "16b", 0.0427, 0.1031, 0.9917], ["H", "16b", 0.0818, 0.2955, 0.7385], ["H", "16b", 0.1053, 0.4517, 0.5454], ["H", "16b", 0.1085, 0.1177, 0.4353], ["Cl", "16b", 0.0599, 0.0244, 0.5095]], "relaxed_in": "r²SCAN+rVV10", "starting_structure": "a measured one from the Crystallography Open Database"}, "values": {"refractive_index_at_long_wavelengths": 1.78, "electronic_permittivity": 3.17, "refractive_index_at_589_nm": 1.82, "refractive_index_at_589_nm_by_polarisation": {"along a": 1.89, "along b": 1.95, "along c": 1.6}, "birefringence_at_long_wavelengths": 0.312, "birefringence_at_589_nm": 0.342, "abbe_number": 26, "onset_of_direct_absorption_at_1_per_μm_eV": 3.58, "onset_above_band_gap_eV": 0.25, "onset_of_direct_absorption_at_10_per_μm_eV": 5.4, "direct_absorption_at_589_nm_per_μm": 0, "efficiency_of_an_ideal_solar_cell_0.5_μm_thick_by_direct_absorption_percent": 0.9}, "ground_state": {"method": "r²SCAN+rVV10", "program": "dft", "energy_above_hull_meV_per_atom": 281, "magnetic_order": "ferromagnetic", "kind_of_order_is_decided_in_this_method": false}, "notes_on_the_results": {"notes": ["Every transition is moved up by 1.81 eV, which makes the least direct gap 3.50 eV, as in HSE06. The band gap in HSE06 is 3.33 eV, and without phonons nothing is absorbed between the two.", "The transition across r²SCAN+rVV10's least direct gap, at the zone-boundary point k = (0.5, 0.5, 0.5), is forbidden or nearly so: its Kane energy 2|p|²/m is under 0.01 eV. The first transition at that point whose mean Kane energy is 1 eV or more lies 2.03 eV higher.", "Some polarisation reaches 1 per μm at 3.57 eV, and at 3.74 eV all of them do, a spread of 0.18 eV. By axis, it is first reached at 3.74 eV along a, 3.71 eV along b and 3.57 eV along c.", "Up to 10 eV, the mean ε₂, smoothed by 0.1 eV, has peaks of 0.36 at 3.8 eV, 0.34 at 4.3 eV, 7.2 at 6.5 eV and 2.0 at 9.6 eV.", "The shift exceeds the gap that it corrects, so the strength of the absorption near the edge is uncertain. Where that absorption is strong, the index is uncertain too, even at long wavelengths. In a magnet one shift for all transitions is crude, and those within an ion's own shell, which colour many such crystals, are missing. Local fields would lower the index and the absorption most for light polarised perpendicular to its chains.", "The remaining notes are on the crystal's structure and ground state.", "The crystal's relaxation began in space group Cc with 54 atoms in the primitive cell, and ended within 0.03 Å of the higher symmetry of space group Fdd2.", "The magnetic order is undecided, since the lowest states are too close to rank with confidence."]}, "run_times": {"this_property": ["HSE06 single point with band energies (54 atoms, 15 k-points, bands at 6 k-points, spin-polarised): 3.0 min on 32 vCPUs (AMD EPYC).", "r²SCAN+rVV10 single point with independent-particle optics, 2 runs (54 atoms, 120 k-points, spin-polarised): 5.1 min (1 k-point for the optics, 83 empty bands) and 62 min (152 empty bands, k·p interpolation between the k-points) on 16 vCPUs (AMD EPYC).", "Together these used 19 vCPU-hours."]}}